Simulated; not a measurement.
{"formula": "RhSbSe", "space_group": "P2_13", "property": "large polarons", "method": {"name": "r²SCAN, by Fröhlich's model and Feynman's solution of it, from the band masses, the Born charges and the vibrations at Γ", "program": "dft", "known_error": "In our tests on six simple semiconductors and halides, the electrons' coupling lay within 20% of the value that follows from measurements in five (listed by Devreese, arXiv:cond-mat/0004497) and was half of it in CuCl (whose measured phonon we took from memory), and holes, edges of d or f bands and compounds of Pb, Bi or Po weren't tested."}, "notes": ["Spin–orbit coupling is left out. Where an edge is made of the levels of Sb or Se, other than s levels, it can change that carrier's mass severalfold, and the other values change with the mass.", "Masses are in electron masses, at the polar phonons' energy from each band edge, and α is the Fröhlich coupling. The model leaves out short-range forces, which can trap a carrier whatever its α.", "Here k is in the reciprocal vectors of the cell that is given."], "caution": "Some of these results are doubtful; see the notes after them.", "values": {"electron_frohlich_coupling": 0.394, "electron_polaron_binding_meV": 10, "electron_polaron_mass_m_e": 2.4, "hole_frohlich_coupling": 0.151, "hole_polaron_binding_meV": 3.9, "hole_polaron_mass_m_e": 0.37, "mean_longitudinal_polar_phonon_meV": 26}, "structure": {"cell": {"a": 6.224}, "sites": [["Rh", "4a", 0.2539, 0.2539, 0.2539], ["Sb", "4a", 0.6271, 0.6271, 0.6271], ["Se", "4a", 0.8713, 0.8713, 0.8713]], "relaxed_in": "r²SCAN", "starting_structure": "a calculated one from the Materials Project"}, "ground_state": {"method": "r²SCAN", "program": "dft", "energy_above_hull_meV_per_atom": 0, "magnetic_order": "none"}, "notes_on_the_results": {"notes": ["ε∞ is 19.67 and ε₀ is 24.9, and 1/ε∞ − 1/ε₀, as a mean over directions, is 0.0108. The longitudinal polar modes that screen most lie between 19 and 32 meV.", "Electrons, at a point near k = (0.14, 0, 0): the conductivity mass is 2.2, and α uses ⟨√m⟩² = 2.5. Summed over the polar modes, α is 0.39, and with a mean phonon of 26 meV the length √(ħ/2mω) is 7.6 Å. The polaron is bound by 10.3 meV, and its mass is 2.4. Another valley at a point near k = (0.46, 0.46, 0.46), 0.05 eV further from the gap, is left out.", "Holes, at a point near k = (0.39, 0.33, 0): the conductivity mass is 0.36, and α uses ⟨√m⟩² = 0.37. Summed over the polar modes, α is 0.15, and with a mean phonon of 26 meV the length √(ħ/2mω) is 19.9 Å. The polaron is bound by 3.9 meV, and its mass is 0.37.", "With so narrow a calculated gap, ε∞ and a light band's mass can be far off, and the polarons' values with them.", "The remaining notes are on the crystal's structure and ground state.", "Without spin–orbit coupling, a narrow gap in r²SCAN of a compound of Sb, Te, Hg or Tl can be too wide as well as too narrow."]}, "run_times": {"this_property": ["r²SCAN DFPT Γ-point phonons, permittivity and Born charges with their ground state (12 atoms, 5×5×5 k-mesh, further k-points of its own for the field's response): 73 s on 16 vCPUs (AMD EPYC).", "r²SCAN single point with band energies, 2 runs (12 atoms, 5×5×5 k-mesh): 18 s (bands at 99 k-points) and 20 s (bands at 197 k-points) on 16 vCPUs (AMD EPYC).", "r²SCAN single point with band energies, 4 runs (12 atoms, 5×5×5 k-mesh): from 12 s (bands at 1 k-point) to 15 s (bands at 7 k-points) on 4 vCPUs (AMD EPYC), summing to 52 s.", "Together these used 33 vCPU-minutes."]}}